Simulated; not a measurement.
{"formula": "Y2AsP", "space_group": "P4/mmm", "property": "band gap", "method": {"name": "HSE06, without phonons or spin–orbit coupling", "program": "dft", "known_error": "In our tests HSE06 closed several narrow gaps, of up to 0.3 eV, and an optical one of 0.75 eV. A zero can also be false where the real crystal has a lower symmetry."}, "structure": {"cell": {"a": 4.069, "c": 5.755}, "sites": [["Y", "1a", 0, 0, 0], ["Y", "1d", 0.5, 0.5, 0.5], ["As", "1b", 0, 0, 0.5], ["P", "1c", 0.5, 0.5, 0]], "relaxed_in": "r²SCAN", "starting_structure": "a calculated one from the Alexandria database"}, "values": {"band_gap_eV": 0.0}, "ground_state": {"method": "r²SCAN", "program": "dft", "energy_above_hull_meV_per_atom": 9, "band_gap_eV": 0.0, "magnetic_order": "none"}, "notes_on_the_results": {"notes": ["The valence and conduction bands overlap, by at least 0.43 eV."]}, "run_times": {"this_property": ["HSE06 single point with band energies (4 atoms, 245 k-points, bands at 3 k-points): 6 s on 16 vCPUs (AMD EPYC)."]}}